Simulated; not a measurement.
{"material": "amorphous SiO₂/largely crystalline HfO₂ with an oxide layer of 50% La and 50% Zr", "family": "dipole layers between amorphous silica and largely crystalline hafnia", "design": {"dopant": "Zr", "codopant": "La", "share": 50}, "added_cations_1e14_per_cm2": {"La": 3.63, "Zr": 3.63}, "method": "Learned potentials made this structure. NEP89 quenched the two films, and PET-MAD relaxed them, and then, with every mass set to 25 u, melted the middle of the stack at 5000 K, held it at 3200 K for 4.5 ps, cooled it to 1400 K in 9 ps and then to 100 K, and relaxed it. r²SCAN at 500 eV (PAW, Γ point, dipole correction) then relaxed it for up to 12 steps, towards 0.12 eV/Å. Atoms tagged 0 stayed where the potentials put them, and those tagged 2 moved as one body. The undoped stacks' and crystalline oxides' values were calculated beforehand in the DFT code, with the same PAW files. A threshold shift is the vacuum step of a blank, which is the same stack with a layer of HfO₂, less this stack's.", "check_against_measurements": "This method missed its check: for six elements, differences between mean shifts were 0.32 V off, where 0.25 was allowed and predicting no change gives 0.44. That supports a large change's direction, and not its size. The other quantities are unchecked. No measured shift was compared for Zr.", "limits": "There is no silicon channel, gate metal or fixed charge, and the layer was put at the interface by hand. The potentials have no explicit long-range electrostatics. PET-MAD's energies favour large dipoles more than r²SCAN's do, so it probably exaggerates differences between layers. The slab's free faces can set its gap. The melt's height is fixed by an assumed volume for each oxide, which the added thickness mostly repeats.", "note": "This is one small glass. Its step scatters from glass to glass by 0.6 to 1.2 V, depending on the layer, so only the mean of many is a prediction. A state's shares are as the DFT code divides it among the atoms, and another division would give other shares.", "zero_of_the_shifts": "The blank only adds HfO₂ to HfO₂, which should shift nothing, yet its vacuum step lies 0.26 ± 0.05 V from that of the stack with no layer, for an unknown cause. So the zero of these shifts is unsure by about that much, and those from the blank were mostly more negative than the measured ones.", "threshold_shift_of_all_cells_V": {"mean": -0.437, "standard_error": 0.067, "cells": 128, "mean_from_the_stack_with_no_layer": -0.173}, "r2SCAN": {"vacuum_step_hafnia_less_silica_eV": -1.54, "slab_gap_eV": 4.054, "highest_filled_state_shares": {"O": 0.94, "Si": 0.03, "Hf": 0.01, "La": 0.02, "Zr": 0.0}, "lowest_empty_state_shares": {"O": 0.39, "Si": 0.0, "Hf": 0.6, "La": 0.0, "Zr": 0.0}, "threshold_shift_V": 0.171, "largest_force_left_eV_per_angstrom": 0.845, "dopants": {"La": {"effective_coordination_number": 4.61, "oxygen_bond_angstrom": 2.365, "share_of_its_oxygens_on_Si": 0.69, "share_of_its_oxygens_on_Hf": 0.38}, "Zr": {"effective_coordination_number": 5.97, "oxygen_bond_angstrom": 2.11, "share_of_its_oxygens_on_Si": 0.19, "share_of_its_oxygens_on_Hf": 0.76}}, "Si_O_Si_bridges": 40, "oxygens_on_one_Si": 16, "O_O_bonds": 0}, "structure_from_the_learned_potentials": {"cell_angstrom": [10.5, 10.5, 29.0], "elements": "O O Si O O O O Si Si O O Si O O O Si O O Si Si Si O O Si O O O Si O O Si Si O O O O O Si Si O O O Si Si O O Si O O Si O O O O O O O O O Si O Si Si O O O O Si Si O O Si Hf O O O Hf Hf O O O Hf O Hf O Hf Hf O O Hf Hf O O O O Hf O O O O Hf Hf O Hf Hf O O O O O O O O O Hf Hf Hf Hf O O O O O Hf O O Hf O O O O Hf O O O Hf Hf O O O Hf O O O La Zr La O Zr Zr O O O O O O O O O O La O La Zr O O", "tags": "1000101110101100011011011111001100111011010100010001010111100101000010001122121211112122222221222112121221121122111212221221111111121222112212211111111111111111111111", "positions_angstrom": [[0.516, 0.302, 18.251], [0.514, 7.755, 7.873], [7.578, 5.099, 5.911], [5.448, 2.96, 7.265], [2.488, 0.041, 10.84], [6.96, 9.418, 5.694], [8.702, 9.006, 9.196], [9.609, 8.104, 10.228], [2.466, 0.639, 9.268], [1.35, 4.02, 5.327], [1.857, 9.273, 13.119], [0.034, 3.964, 6.311], [1.363, 1.805, 9.359], [5.066, 1.266, 11.18], [3.249, 5.728, 5.557], [6.077, 6.374, 8.165], [7.47, 6.648, 5.337], [9.807, 6.56, 9.602], [1.262, 9.816, 11.651], [3.808, 7.034, 6.321], [10.091, 1.596, 12.898], [8.61, 2.106, 12.446], [5.039, 7.69, 5.492], [7.286, 2.882, 12.939], [1.93, 5.19, 12.488], [0.038, 0.303, 12.044], [6.259, 1.983, 13.767], [5.586, 7.187, 11.114], [6.71, 7.757, 7.598], [0.316, 5.029, 7.503], [8.04, 10.498, 9.036], [5.06, 2.909, 11.144], [4.504, 6.445, 7.695], [2.979, 3.756, 7.398], [7.653, 4.135, 13.9], [6.539, 3.429, 11.577], [0.622, 2.805, 12.555], [4.164, 3.02, 8.222], [2.325, 8.98, 14.648], [10.069, 1.271, 14.489], [4.05, 3.232, 5.074], [1.756, 5.709, 9.419], [5.555, 2.891, 5.659], [2.534, 1.11, 16.511], [9.461, 0.794, 8.505], [3.743, 1.508, 8.631], [9.966, 0.881, 6.976], [7.336, 0.274, 10.473], [0.534, 10.145, 6.663], [2.902, 4.169, 5.807], [2.411, 9.718, 8.402], [6.122, 6.402, 9.778], [6.595, 4.036, 5.147], [6.549, 6.832, 12.369], [0.008, 2.388, 6.699], [6.284, 10.057, 12.884], [5.431, 8.828, 10.823], [4.167, 6.458, 11.576], [3.879, 8.473, 14.764], [0.559, 6.25, 8.514], [9.084, 4.483, 5.745], [6.006, 10.344, 11.338], [1.488, 8.949, 7.317], [4.538, 3.599, 9.715], [8.576, 0.774, 6.165], [6.12, 1.372, 5.484], [6.996, 5.216, 7.446], [7.029, 0.372, 6.42], [3.533, 5.335, 12.572], [2.605, 8.134, 6.431], [6.599, 0.377, 8.044], [6.583, 7.89, 5.974], [1.118, 8.795, 17.676], [3.206, 9.184, 20.18], [6.475, 5.624, 23.918], [1.556, 0.376, 22.112], [3.862, 3.844, 19.78], [2.667, 9.123, 22.394], [1.201, 2.023, 16.468], [9.333, 3.875, 21.913], [8.067, 7.49, 18.318], [1.282, 5.284, 18.267], [3.966, 3.719, 12.116], [9.121, 4.085, 19.696], [4.033, 2.126, 23.882], [9.999, 0.847, 16.487], [0.081, 0.373, 23.499], [4.086, 0.377, 21.918], [9.282, 2.126, 23.873], [2.67, 2.126, 22.402], [7.917, 5.624, 22.39], [9.28, 5.629, 23.869], [6.477, 9.119, 23.918], [0.3, 8.826, 19.638], [1.224, 2.124, 23.926], [5.332, 0.371, 23.503], [4.084, 3.873, 21.918], [5.98, 0.16, 19.418], [6.157, 0.521, 16.88], [6.802, 3.872, 22.111], [3.883, 7.282, 19.737], [5.33, 7.371, 23.496], [5.164, 6.276, 16.763], [5.331, 3.872, 23.504], [7.919, 2.123, 22.396], [2.699, 5.665, 20.255], [7.851, 5.772, 16.558], [1.553, 3.874, 22.112], [2.58, 3.839, 18.353], [8.572, 2.198, 16.693], [9.331, 7.373, 21.907], [6.803, 0.373, 22.108], [0.004, 7.075, 17.735], [7.45, 4.019, 18.536], [5.498, 1.769, 15.529], [0.078, 3.874, 23.501], [8.922, 7.544, 16.292], [2.667, 5.626, 22.396], [1.223, 5.627, 23.92], [9.335, 0.378, 21.911], [8.015, 5.746, 20.256], [4.081, 7.372, 21.912], [6.476, 2.12, 23.922], [4.033, 0.549, 19.713], [8.548, 2.069, 20.036], [0.066, 5.601, 19.97], [9.638, 0.119, 19.785], [8.254, 9.156, 20.233], [3.236, 0.54, 17.839], [7.266, 8.691, 16.295], [2.874, 2.063, 20.367], [0.078, 7.374, 23.493], [10.147, 4.13, 17.956], [1.55, 7.374, 22.101], [4.033, 9.122, 23.868], [7.917, 9.123, 22.388], [6.543, 5.975, 18.217], [2.67, 7.355, 18.039], [6.801, 7.373, 22.101], [1.225, 9.121, 23.918], [9.47, 7.286, 19.801], [9.282, 9.125, 23.864], [4.032, 5.627, 23.874], [8.547, 7.315, 14.378], [8.842, 5.989, 12.661], [8.439, 4.044, 15.869], [1.644, 3.752, 10.509], [5.102, 5.454, 19.506], [3.43, 6.579, 15.891], [6.958, 1.994, 18.284], [1.615, 7.813, 15.526], [6.24, 3.219, 16.486], [8.876, 7.901, 11.62], [5.599, 7.881, 18.888], [2.038, 10.209, 15.749], [10.02, 4.653, 14.894], [3.861, 5.529, 14.153], [5.164, 2.456, 19.143], [3.515, 1.9, 15.478], [8.453, 0.241, 18.17], [1.554, 3.753, 14.602], [10.035, 9.282, 16.406], [6.282, 8.292, 14.2], [6.907, 9.31, 18.251], [0.6, 8.732, 10.63], [2.002, 5.282, 16.306]]}, "structure_after_r2SCAN": {"cell_angstrom": [10.5, 10.5, 29.0], "elements": "O O Si O O O O Si Si O O Si O O O Si O O Si Si Si O O Si O O O Si O O Si Si O O O O O Si Si O O O Si Si O O Si O O Si O O O O O O O O O Si O Si Si O O O O Si Si O O Si Hf O O O Hf Hf O O O Hf O Hf O Hf Hf O O Hf Hf O O O O Hf O O O O Hf Hf O Hf Hf O O O O O O O O O Hf Hf Hf Hf O O O O O Hf O O Hf O O O O Hf O O O Hf Hf O O O Hf O O O La Zr La O Zr Zr O O O O O O O O O O La O La Zr O O", "tags": "1000101110101100011011011111001100111011010100010001010111100101000010001122121211112122222221222112121221121122111212221221111111121222112212211111111111111111111111", "positions_angstrom": [[0.786, 0.886, 18.042], [0.514, 7.755, 7.873], [7.578, 5.099, 5.911], [5.448, 2.96, 7.265], [2.513, 0.137, 10.756], [6.96, 9.418, 5.694], [8.578, 9.028, 8.992], [9.568, 8.245, 10.012], [2.451, 0.657, 9.194], [1.35, 4.02, 5.327], [1.783, 9.077, 12.702], [0.034, 3.964, 6.311], [1.325, 1.797, 9.193], [5.19, 1.456, 11.214], [3.249, 5.728, 5.557], [6.077, 6.374, 8.165], [7.47, 6.648, 5.337], [9.792, 6.624, 9.588], [1.206, 9.904, 11.41], [3.808, 7.034, 6.321], [10.442, 1.84, 12.659], [9.418, 2.946, 11.849], [5.039, 7.69, 5.492], [7.875, 3.233, 12.31], [2.196, 5.207, 12.244], [0.029, 0.432, 11.861], [7.353, 2.077, 13.247], [5.745, 7.35, 11.089], [6.71, 7.757, 7.598], [0.316, 5.029, 7.503], [8.014, 10.559, 9.024], [5.315, 3.072, 11.012], [4.504, 6.445, 7.695], [2.979, 3.756, 7.398], [7.834, 4.555, 13.245], [6.886, 3.476, 11.032], [1.386, 2.579, 12.565], [4.164, 3.02, 8.222], [2.487, 9.117, 14.158], [9.992, 1.573, 14.179], [4.05, 3.232, 5.074], [1.732, 5.724, 9.441], [5.555, 2.891, 5.659], [2.935, 1.232, 15.804], [9.461, 0.794, 8.505], [3.743, 1.508, 8.631], [9.966, 0.881, 6.976], [7.437, 0.387, 10.522], [0.534, 10.145, 6.663], [2.902, 4.169, 5.807], [2.411, 9.718, 8.402], [6.183, 6.501, 9.763], [6.595, 4.036, 5.147], [6.741, 6.965, 12.287], [0.008, 2.388, 6.699], [6.16, 10.399, 13.07], [5.624, 9.013, 10.952], [4.302, 6.689, 11.517], [4.015, 8.514, 14.256], [0.559, 6.25, 8.514], [9.084, 4.483, 5.745], [6.104, 10.538, 11.457], [1.488, 8.949, 7.317], [4.547, 3.671, 9.661], [8.576, 0.774, 6.165], [6.12, 1.372, 5.484], [6.996, 5.216, 7.446], [7.029, 0.372, 6.42], [3.781, 5.465, 12.433], [2.605, 8.134, 6.431], [6.599, 0.377, 8.044], [6.583, 7.89, 5.974], [1.547, 9.336, 17.607], [3.373, 9.567, 19.644], [6.686, 6.03, 23.402], [1.767, 0.782, 21.596], [4.213, 4.205, 19.228], [2.878, 9.529, 21.878], [1.622, 2.175, 15.945], [9.544, 4.28, 21.397], [8.446, 7.84, 17.8], [1.538, 5.607, 18.004], [4.478, 3.955, 12.106], [9.278, 4.424, 19.231], [4.243, 2.532, 23.366], [10.288, 1.273, 16.16], [0.291, 0.778, 22.983], [4.297, 0.782, 21.402], [9.492, 2.531, 23.357], [2.881, 2.532, 21.887], [8.128, 6.029, 21.874], [9.49, 6.034, 23.353], [6.687, 9.525, 23.402], [0.513, 9.304, 19.345], [1.434, 2.53, 23.41], [5.542, 0.776, 22.987], [4.294, 4.279, 21.403], [6.159, 0.52, 18.816], [6.472, 0.678, 16.279], [7.013, 4.277, 21.595], [4.255, 7.648, 19.253], [5.541, 7.777, 22.98], [5.557, 6.789, 16.213], [5.542, 4.278, 22.988], [8.129, 2.529, 21.88], [2.954, 6.052, 19.74], [8.256, 6.117, 16.048], [1.764, 4.28, 21.596], [3.024, 4.294, 17.765], [8.963, 2.725, 16.381], [9.541, 7.778, 21.391], [7.014, 0.778, 21.592], [0.46, 7.474, 17.539], [7.623, 4.376, 17.969], [6.005, 1.648, 14.666], [0.289, 4.28, 22.985], [9.53, 7.91, 15.896], [2.878, 6.031, 21.88], [1.433, 6.032, 23.404], [9.545, 0.783, 21.395], [8.2, 6.155, 19.723], [4.292, 7.777, 21.396], [6.686, 2.526, 23.406], [4.241, 0.905, 19.134], [8.632, 2.456, 19.615], [0.238, 5.958, 19.645], [9.798, 0.589, 19.345], [8.44, 9.548, 19.716], [3.333, 0.498, 17.218], [7.868, 9.069, 15.818], [3.153, 2.452, 19.828], [0.289, 7.779, 22.977], [10.616, 4.248, 17.808], [1.76, 7.78, 21.585], [4.244, 9.527, 23.352], [8.128, 9.528, 21.872], [6.91, 6.368, 17.701], [3.111, 7.831, 17.602], [7.012, 7.779, 21.585], [1.435, 9.526, 23.402], [9.753, 7.671, 19.335], [9.493, 9.53, 23.348], [4.242, 6.032, 23.358], [9.157, 7.628, 14.029], [9.333, 6.227, 12.33], [8.506, 4.328, 15.232], [1.704, 3.678, 10.423], [5.385, 5.852, 18.955], [3.599, 6.943, 15.626], [7.159, 2.326, 17.609], [1.772, 8.166, 15.254], [6.57, 3.209, 15.667], [8.904, 8.189, 11.443], [5.973, 8.252, 18.443], [2.42, 10.604, 14.776], [10.211, 4.742, 14.381], [3.96, 5.646, 14.035], [5.353, 2.781, 18.458], [4.057, 2.063, 14.999], [8.702, 0.677, 17.672], [1.892, 4.046, 14.452], [10.529, 9.724, 16.254], [6.585, 8.317, 14.091], [7.258, 9.661, 17.747], [0.549, 8.928, 10.285], [2.038, 5.775, 16.017]]}, "run_times": ["melt and quench of 2 cells with the learned potential PET-MAD, 64 runs (166 atoms): 2,901 to 5,282 s each on 4 vCPUs (AMD EPYC, Intel Xeon).", "r²SCAN relaxation, 128 runs (166 atoms): 140 to 1,942 s each on 16 vCPUs (AMD EPYC, Intel Xeon).", "HSE06 single point, 4 runs (166 atoms): 425 to 568 s each on 16 vCPUs (AMD EPYC)."]}